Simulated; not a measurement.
{"formula": "CoThF6", "space_group": "R-3", "property": "refractive index and optical absorption", "method": {"name": "r²SCAN+U by independent particles, moved to HSE06's gap, without excitons, local fields, phonons or spin–orbit coupling", "program": "dft", "known_error": "We have no test on magnets, and in our tests on 54 other crystals with direct gaps over 1.2 eV, it missed the refractive index measured below the gap by 3% on average."}, "notes": ["In a magnet one shift for all transitions is crude, and those within an ion's own shell, which colour many such crystals, are missing.", "The onsets share the error of HSE06's gap. In our tests on 44 magnetic insulators of 3d metals, HSE06 missed the measured gap, mostly an edge of absorption, by 0.7 eV on average, and was usually too wide.", "Coordinates of k are in the reciprocal axes of the conventional cell.", "The remaining notes are on the crystal's structure and ground state.", "In our tests on five chlorides and bromides, the gap in r²SCAN with a U was up to 1.5 eV too narrow. We have tested no fluoride, whose gap may be several eV too narrow.", "r²SCAN+U can choose the wrong magnetic order, or give one to a crystal that really has none."], "caution": "Some of these results are doubtful; see the notes after them.", "structure": {"cell": {"a": 5.458, "c": 14.896}, "sites": [["Co", "3a", 0, 0, 0], ["Th", "3b", 0, 0, 0.5], ["F", "18f", 0.0204, 0.3127, 0.0796]], "relaxed_in": "r²SCAN+U (U = 2.3 eV on Co)", "starting_structure": "a calculated one from the Alexandria database"}, "values": {"refractive_index_at_long_wavelengths": 1.5, "electronic_permittivity": 2.24, "refractive_index_at_589_nm": 1.51, "birefringence_at_long_wavelengths": 0.003, "birefringence_at_589_nm": 0.003, "abbe_number": 76, "onset_of_direct_absorption_at_1_per_μm_eV": 6.27, "onset_above_band_gap_eV": 1.08, "onset_of_direct_absorption_at_10_per_μm_eV": 7.28, "direct_absorption_at_589_nm_per_μm": 0, "efficiency_of_an_ideal_solar_cell_0.5_μm_thick_by_direct_absorption_percent": 0.0}, "ground_state": {"method": "r²SCAN+U", "program": "dft", "energy_above_hull_meV_per_atom": 98, "magnetic_order": "ferromagnetic", "kind_of_order_is_decided_in_this_method": false}, "notes_on_the_results": {"notes": ["Every transition is moved up by 1.17 eV, which makes the least direct gap 5.22 eV, as in HSE06. The band gap in HSE06 is 5.20 eV, and without phonons nothing is absorbed between the two.", "The transition across r²SCAN+U's least direct gap, at the zone-boundary point k = (0, 0, 1.5), is forbidden or nearly so: its Kane energy 2|p|²/m is under 0.01 eV. No transition at that point up to 3.0 eV higher has a mean Kane energy of 1 eV.", "Direct absorption that is under 1 per μm, but can still matter in a thick piece, begins at the least direct gap of 5.22 eV.", "Some polarisation reaches 1 per μm at 6.26 eV, but from 6.31 to 6.60 eV none does, and only at 6.62 eV do they all. By axis, it is first reached at 6.26 eV across c and 6.61 eV along c. In between, the strongest absorption falls back to 0.00 per μm, at 6.50 eV.", "Up to 12 eV, the mean ε₂, smoothed by 0.1 eV, has peaks of 0.23 at 7.3 eV, 0.82 at 8.3 eV and 3.3 at 11.5 eV.", "A weaker band lies below the main absorption, and the onset at 1 per μm may be either's.", "The remaining notes are on the crystal's structure and ground state.", "The crystal's relaxation began in space group P-1 with 8 atoms in the primitive cell, and ended within 0.03 Å of the higher symmetry of space group R-3.", "The magnetic order is undecided, since the lowest states are too close to rank with confidence."]}, "run_times": {"this_property": ["HSE06 single point with band energies (8 atoms, 50 k-points, bands at 3 k-points, spin-polarised): 55 s on 16 vCPUs (Intel Xeon).", "r²SCAN+U single point with independent-particle optics (8 atoms, 400 k-points, 81 bands, k·p interpolation between the k-points, spin-polarised): 2.1 min on 4 vCPUs (Intel Xeon).", "r²SCAN+U single point with independent-particle optics (8 atoms, 400 k-points, 1 k-point for the optics, 33 empty bands, spin-polarised): 92 s on 4 vCPUs (Intel Xeon).", "Together these used 29 vCPU-minutes."]}}